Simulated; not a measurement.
{"formula": "Mg4Pt5Al", "space_group": "P4/mmm", "property": "Bader charges", "method": {"name": "r²SCAN, with Bader's analysis of the density", "program": "our DFT code", "known_error": "In our tests on over 100 crystals, our DFT code's and VASP's mean charges of an element differed by 0.01 e in the median, and by about 0.3 e at most, in perchlorates, where our DFT code's match a calculation with all the electrons."}, "notes": ["Sites are numbered by element in the order of the structure's list, and are given only where an element's atoms differ by 0.05 e or more.", "A Bader charge is not an oxidation state: in a salt it's usually smaller, and in an alloy it also counts how the atoms share the space.", "Our own script averages the atoms' charges, and gives any maximum of the density on a bond between two like atoms of a non-metal or metalloid to those atoms.", "Electrons between the atoms, as in an electride, count as an atom's unless the density has a maximum there.", "The values leave out spin–orbit coupling."], "values": {"mean_charges_e": {"Mg": 1.62, "Pt": -1.74, "Al": 2.23}, "charges_of_unlike_sites_e": {"Pt1": -1.63, "Pt2": -1.66, "Pt3": -1.88}, "mean_basin_volumes_Å3": {"Mg": 5.2, "Pt": 25.5, "Al": 4.5}}, "structure": {"cell": {"a": 2.951, "c": 17.533}, "sites": [["Mg", "2g", 0, 0, 0.1008], ["Mg", "2g", 0, 0, 0.3021], ["Pt", "1c", 0.5, 0.5, 0], ["Pt", "2h", 0.5, 0.5, 0.2016], ["Pt", "2h", 0.5, 0.5, 0.411], ["Al", "1b", 0, 0, 0.5]], "relaxed_in": "r²SCAN", "starting_structure": "a calculated one from the Open Quantum Materials Database"}, "ground_state": {"method": "r²SCAN", "program": "our DFT code", "energy_above_hull_meV_per_atom": 8, "magnetic_order": "none"}, "run_times": {"this_property": ["Our DFT code, r²SCAN single point with Bader charges (10 atoms, 576 k-points): 18 s on 4 vCPUs (AMD EPYC)."]}}